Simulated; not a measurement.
{"formula": "Au3Sn4As", "space_group": "Cmmm", "property": "Mössbauer parameters", "of": {"nucleus": "197Au"}, "method": {"name": "r²SCAN", "program": "dft", "known_error": "Those of linear gold(I) were 11 to 38% too small, and those of square-planar gold(III) up to 1.9 mm/s off, most of all where the measured one is near zero."}, "notes": ["Spin–orbit coupling is left out, which can move the gradients at and beside Au and Sn. In our tests it moved some heavy elements' by next to nothing, and Bi's in Bi₂Se₃ by over half.", "The line was fitted to shifts from −1.47 to +2.45 mm/s, so one outside that range may be further off."], "caution": "Some of these results are doubtful; see the notes after them.", "values": {"sites": {"Au1": {"isomer_shift_mm_per_s": null, "quadrupole_splitting_mm_per_s": -0.53, "Vzz_1e21_V_per_m2": -4.93, "asymmetry": 0.35, "Vzz_axis": "along a"}, "Au2": {"isomer_shift_mm_per_s": null, "quadrupole_splitting_mm_per_s": -0.79, "Vzz_1e21_V_per_m2": -7.25, "asymmetry": 0.4, "Vzz_axis": "at 29° to its shortest bond (to Sn)"}}}, "structure": {"cell": {"a": 8.279, "b": 11.415, "c": 3.918}, "sites": [["Au", "2a", 0, 0, 0], ["Au", "4f", 0.25, 0.25, 0.5], ["Sn", "4h", 0.2505, 0, 0.5], ["Sn", "4i", 0, 0.2503, 0], ["As", "2b", 0.5, 0, 0]], "relaxed_in": "r²SCAN", "starting_structure": "a calculated one from the Alexandria database"}, "ground_state": {"method": "r²SCAN", "program": "dft", "energy_above_hull_meV_per_atom": 35, "magnetic_order": "none"}, "notes_on_the_results": {"notes": ["The parameters are for atoms at rest. Velocities are for the γ ray of 77.3 keV. The splitting has the sign of eQVzz, for the ground level's tabulated quadrupole moment Q of +547 mb (Stone, IAEA, INDC(NDS)-0833, 2021). A site's number counts its element's sites in the structure's order.", "At Au1 the isomer shift comes out as +5.17 mm/s.", "At Au1, a coarser mesh of k-points changes the quadrupole splitting by 0.03 mm/s.", "At Au2 the isomer shift comes out as +4.85 mm/s.", "At Au2, a coarser mesh of k-points changes the quadrupole splitting by 0.07 mm/s.", "By Löwdin's projections in the DFT code, Au1's d orbitals hold 9.64 electrons, and dxy + dx²−y² − (dxz + dyz)/2 − dz² is +0.01, with z along the axis of Vzz; Au2's d orbitals hold 9.62 electrons, and dxy + dx²−y² − (dxz + dyz)/2 − dz² is 0.00, with z along the axis of Vzz. These counts move charge from anions to cations, so they compare only between sites with like neighbours, and to about 0.03 electron. A positive imbalance makes Vzz more positive, but uneven p orbitals, which aren't counted, often outweigh it.", "The isomer shift is against a source in Pt, from the density at the nucleus by a straight line that is fitted to the measured shifts of 12 sites. It misses those by nearly a fifth of their range, so the shift isn't given as a value."]}, "run_times": {"this_property": ["r²SCAN single point with electric field gradients (8 atoms, 2,176 k-points): 2.4 min on 4 vCPUs (Intel Xeon).", "r²SCAN single point with electric field gradients on a coarser k-mesh as a check (8 atoms, 960 k-points): 55 s on 4 vCPUs (Intel Xeon).", "r²SCAN single point (8 atoms, 528 k-points): 31 s on 4 vCPUs (AMD EPYC).", "Together these used 15 vCPU-minutes."]}}